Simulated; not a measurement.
{"formula": "La2CoIr3P4", "space_group": "P-4m2", "property": "altermagnetism and spin splitting", "method": {"name": "r²SCAN", "program": "dft", "known_error": "Its classing of a given order agreed with a second analysis for all 137 antiferromagnets in our tests, so it is as sure as the calculated order and structure."}, "notes": ["In the calculated order, spins are opposed in all of the Co–Co pairs at 4.22 Å and in none at 5.96 Å. The real crystal's pattern can be another.", "The values leave out spin–orbit coupling.", "The remaining notes are on the crystal's structure and ground state.", "r²SCAN puts the magnetic metals Cr, Fe and Co too low in energy beside many of their compounds, so one that has been made can seem unstable, most of all where that element is among its competing phases.", "r²SCAN can give a metal moments that are too large, or that the real one lacks, and can choose the wrong order."], "values": {"is_altermagnet": false, "largest_spin_moment_within_a_sphere_μB": 1.36}, "structure": {"cell": {"a": 4.217, "c": 9.464}, "sites": [["La", "2g", 0, 0.5, 0.2545], ["Co", "1a", 0, 0, 0], ["Ir", "1b", 0.5, 0.5, 0], ["Ir", "2g", 0, 0.5, 0.6116], ["P", "1c", 0.5, 0.5, 0.5], ["P", "1d", 0, 0, 0.5], ["P", "2g", 0, 0.5, 0.8728]], "relaxed_in": "r²SCAN", "starting_structure": "a calculated one from the Alexandria database"}, "ground_state": {"method": "r²SCAN", "program": "dft", "energy_above_hull_meV_per_atom": 29, "magnetic_order": "antiferromagnetic"}, "notes_on_the_results": {"notes": ["It isn't an altermagnet, since a translation takes one spin's atoms to the other's, which makes the two spins' bands the same at every k-point. None of the orders that were searched is one."]}}